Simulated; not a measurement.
{"material": "amorphous SiO₂/largely crystalline HfO₂ with an oxide layer of 75% Lu and 25% Al", "family": "dipole layers between amorphous silica and largely crystalline hafnia", "design": {"dopant": "Al", "codopant": "Lu", "share": 75}, "added_cations_1e14_per_cm2": {"Al": 1.81, "Lu": 5.44}, "method": "Learned potentials made this structure. NEP89 quenched the two films, and PET-MAD relaxed them, and then, with every mass set to 25 u, melted the middle of the stack at 5000 K, held it at 3200 K for 4.5 ps, cooled it to 1400 K in 9 ps and then to 100 K, and relaxed it. r²SCAN at 500 eV (PAW, Γ point, dipole correction) then relaxed it for up to 12 steps, towards 0.12 eV/Å. Atoms tagged 0 stayed where the potentials put them, and those tagged 2 moved as one body. The undoped stacks' and crystalline oxides' values were calculated beforehand in the DFT code, with the same PAW files. A threshold shift is the vacuum step of a blank, which is the same stack with a layer of HfO₂, less this stack's.", "check_against_measurements": "This method missed its check: for six elements, differences between mean shifts were 0.32 V off, where 0.25 was allowed and predicting no change gives 0.44. That supports a large change's direction, and not its size. The other quantities are unchecked. Measured with Al alone, in other stacks: +40 mV for each 10¹⁴/cm² (Suarez-Segovia et al., IEEE Electron Device Letters), and +0.12 V for 0.56 nm of its oxide (Zheng et al., IEEE Transactions on Electron Devices, 2022). No measured shift was compared for Lu.", "limits": "There is no silicon channel, gate metal or fixed charge, and the layer was put at the interface by hand. The potentials have no explicit long-range electrostatics. PET-MAD's energies favour large dipoles more than r²SCAN's do, so it probably exaggerates differences between layers. The slab's free faces can set its gap. The melt's height is fixed by an assumed volume for each oxide, which the added thickness mostly repeats.", "note": "This is one small glass. Its step scatters from glass to glass by 0.6 to 1.2 V, depending on the layer, so only the mean of many is a prediction. A state's shares are as the DFT code divides it among the atoms, and another division would give other shares.", "zero_of_the_shifts": "The blank only adds HfO₂ to HfO₂, which should shift nothing, yet its vacuum step lies 0.26 ± 0.05 V from that of the stack with no layer, for an unknown cause. So the zero of these shifts is unsure by about that much, and those from the blank were mostly more negative than the measured ones. This layer's mean shift is negative from the blank and positive from the stack with no layer, so the calculation doesn't show which way it moves a threshold.", "threshold_shift_of_all_cells_V": {"mean": -0.116, "standard_error": 0.075, "cells": 128, "mean_from_the_stack_with_no_layer": 0.149}, "r2SCAN": {"vacuum_step_hafnia_less_silica_eV": -1.41, "slab_gap_eV": 4.054, "highest_filled_state_shares": {"O": 0.9, "Si": 0.0, "Hf": 0.03, "Lu": 0.07, "Al": 0.0}, "lowest_empty_state_shares": {"O": 0.54, "Si": 0.04, "Hf": 0.27, "Lu": 0.15, "Al": 0.01}, "threshold_shift_V": 0.526, "largest_force_left_eV_per_angstrom": 1.393, "dopants": {"Al": {"effective_coordination_number": 4.3, "oxygen_bond_angstrom": 1.803, "share_of_its_oxygens_on_Si": 0.22, "share_of_its_oxygens_on_Hf": 0.78}, "Lu": {"effective_coordination_number": 5.26, "oxygen_bond_angstrom": 2.188, "share_of_its_oxygens_on_Si": 0.3, "share_of_its_oxygens_on_Hf": 0.89}}, "Si_O_Si_bridges": 42, "oxygens_on_one_Si": 12, "O_O_bonds": 0}, "structure_from_the_learned_potentials": {"cell_angstrom": [10.5, 10.5, 29.0], "elements": "O Si O O O O Si O O O Si O O Si O O Si Si Si O O Si O O O Si Si O Si O O O Si O O Si Si O O Si O Si O Si O O O O Si Si O O Si O O Si O O Si O O O O O O O Si O O O Si O O O Hf O O O O O Hf O O Hf O O Hf O O O Hf O O O Hf O O O Hf O Hf O O O O O O O O O O O Hf O O Hf Hf Hf O O Hf O O Hf Hf Hf Hf Hf Hf Hf O O O Hf Hf Hf O O O O O O Hf O O O O Lu O Al O O O O Lu O Lu Lu O Lu Lu Al O O", "tags": "01001000101100110111010010110011010010011000100000010010000101110110111111221222111211221221211221211122211212222211212222212122211111112111121211111111111111111111", "positions_angstrom": [[7.891, 5.193, 6.428], [8.125, 3.21, 12.464], [6.822, 0.282, 8.157], [1.609, 0.13, 8.108], [2.104, 1.564, 10.213], [0.536, 1.276, 5.986], [8.693, 3.921, 7.092], [8.406, 7.182, 8.129], [2.255, 9.663, 11.104], [0.491, 7.145, 8.021], [9.388, 4.597, 10.147], [7.89, 1.652, 9.952], [2.058, 3.404, 5.478], [9.74, 7.282, 9.068], [0.331, 3.868, 10.342], [7.014, 9.046, 10.103], [4.563, 2.6, 8.366], [1.17, 8.476, 10.779], [1.66, 4.508, 11.086], [9.634, 6.191, 10.219], [5.439, 8.671, 7.861], [9.18, 1.097, 10.797], [3.94, 5.146, 5.339], [1.858, 6.798, 5.748], [2.597, 5.065, 9.865], [4.308, 0.776, 6.038], [5.229, 7.758, 16.27], [9.098, 10.251, 11.752], [6.03, 9.64, 9.011], [7.02, 7.79, 5.955], [8.378, 3.608, 14.045], [3.916, 0.972, 11.93], [7.302, 1.797, 8.424], [10.295, 8.613, 9.876], [4.41, 7.724, 5.593], [0.564, 7.515, 6.425], [3.845, 10.006, 11.174], [9.622, 7.086, 5.797], [4.414, 2.258, 5.289], [4.904, 7.15, 11.725], [9.303, 2.159, 12.041], [1.221, 1.483, 8.91], [6.127, 2.892, 8.464], [3.434, 6.524, 6.075], [6.423, 7.039, 12.22], [3.928, 3.719, 7.412], [5.436, 10.142, 5.68], [4.317, 1.161, 7.629], [8.194, 6.815, 6.548], [3.628, 3.622, 5.823], [8.135, 2.38, 7.14], [0.566, 8.212, 12.289], [0.884, 2.815, 6.407], [3.536, 6.479, 7.685], [10.265, 1.167, 9.586], [1.424, 10.497, 6.486], [8.848, 4.271, 8.652], [2.868, 0.084, 5.75], [5.616, 8.594, 6.244], [8.307, 4.353, 11.321], [0.703, 9.109, 6.167], [4.189, 8.19, 17.476], [4.706, 8.864, 12.005], [4.665, 10.172, 9.793], [10.112, 3.799, 6.318], [4.242, 2.764, 9.928], [3.233, 6.464, 9.324], [1.507, 2.741, 7.923], [4.61, 6.835, 10.136], [4.731, 4.367, 14.625], [3.281, 2.206, 11.072], [2.141, 7.498, 9.942], [3.458, 3.215, 19.04], [1.191, 4.045, 19.149], [10.139, 0.675, 22.182], [8.391, 10.059, 21.895], [8.44, 8.815, 13.971], [6.639, 9.737, 23.706], [8.39, 7.335, 21.703], [8.387, 2.086, 21.695], [10.242, 5.019, 18.123], [10.372, 3.815, 16.653], [6.336, 3.268, 19.027], [4.888, 8.59, 23.284], [1.511, 0.973, 17.974], [9.985, 8.781, 19.604], [1.388, 8.591, 23.287], [1.388, 4.813, 21.897], [6.722, 0.943, 20.098], [4.888, 10.06, 21.892], [8.388, 3.337, 23.281], [5.078, 0.626, 17.947], [8.389, 4.81, 21.895], [9.58, 6.313, 14.88], [8.28, 7.624, 19.545], [3.14, 2.044, 23.651], [3.143, 7.296, 23.66], [8.454, 9.249, 17.157], [6.638, 5.924, 22.186], [2.997, 6.087, 20.136], [10.095, 9.763, 13.696], [3.171, 0.87, 20.066], [4.886, 4.812, 21.896], [6.635, 7.296, 23.654], [6.638, 2.045, 23.649], [6.345, 6.634, 16.58], [2.079, 5.914, 14.792], [4.885, 7.337, 21.7], [0.832, 8.488, 14.827], [4.886, 2.086, 21.695], [10.135, 2.043, 23.654], [1.388, 10.061, 21.894], [3.138, 0.675, 22.18], [1.385, 7.339, 21.705], [1.382, 8.814, 17.83], [8.236, 2.226, 19.562], [8.39, 8.589, 23.286], [0.563, 6.633, 13.708], [3.137, 9.737, 23.707], [1.385, 2.088, 21.697], [4.887, 3.337, 23.281], [10.14, 9.736, 23.71], [10.136, 7.294, 23.663], [1.313, 7.584, 19.583], [10.138, 5.927, 22.189], [1.572, 2.156, 19.542], [1.387, 3.339, 23.283], [6.64, 0.674, 22.179], [3.137, 5.927, 22.188], [6.828, 0.101, 16.966], [10.209, 6.25, 20.012], [4.167, 7.248, 15.175], [6.498, 8.506, 19.19], [6.763, 5.02, 18.032], [4.844, 7.329, 19.52], [4.969, 1.944, 19.542], [6.638, 4.485, 23.709], [8.666, 4.057, 18.937], [9.988, 0.722, 14.965], [2.593, 3.412, 11.893], [6.711, 6.112, 19.992], [10.138, 4.484, 23.711], [6.319, 3.25, 14.651], [3.136, 4.485, 23.711], [4.667, 5.591, 18.329], [1.679, 6.182, 17.931], [10.117, 1.27, 19.899], [3.15, 10.047, 18.309], [6.104, 9.051, 15.832], [3.773, 5.752, 14.216], [7.165, 3.977, 16.38], [6.582, 2.758, 12.677], [8.431, 1.309, 17.743], [6.799, 1.432, 15.511], [9.09, 2.492, 15.787], [1.027, 5.46, 12.192], [7.168, 8.966, 12.13], [2.187, 7.511, 16.26], [8.567, 6.434, 17.873], [8.203, 7.563, 15.824], [10.17, 10.259, 18.048], [2.94, 4.916, 18.814], [3.171, 8.568, 19.81], [3.837, 6.335, 12.59]]}, "structure_after_r2SCAN": {"cell_angstrom": [10.5, 10.5, 29.0], "elements": "O Si O O O O Si O O O Si O O Si O O Si Si Si O O Si O O O Si Si O Si O O O Si O O Si Si O O Si O Si O Si O O O O Si Si O O Si O O Si O O Si O O O O O O O Si O O O Si O O O Hf O O O O O Hf O O Hf O O Hf O O O Hf O O O Hf O O O Hf O Hf O O O O O O O O O O O Hf O O Hf Hf Hf O O Hf O O Hf Hf Hf Hf Hf Hf Hf O O O Hf Hf Hf O O O O O O Hf O O O O Lu O Al O O O O Lu O Lu Lu O Lu Lu Al O O", "tags": "01001000101100110111010010110011010010011000100000010010000101110110111111221222111211221221211221211122211212222211212222212122211111112111121211111111111111111111", "positions_angstrom": [[7.891, 5.193, 6.428], [8.15, 3.264, 12.375], [6.822, 0.282, 8.157], [1.609, 0.13, 8.108], [2.051, 1.542, 10.253], [0.536, 1.276, 5.986], [8.693, 3.921, 7.092], [8.406, 7.182, 8.129], [2.254, 9.662, 11.1], [0.491, 7.145, 8.021], [9.44, 4.622, 10.11], [7.861, 1.672, 9.963], [2.058, 3.404, 5.478], [9.74, 7.282, 9.068], [0.373, 3.895, 10.348], [7.031, 9.052, 10.09], [4.563, 2.6, 8.366], [1.202, 8.461, 10.697], [1.7, 4.514, 11.116], [9.699, 6.209, 10.227], [5.439, 8.671, 7.861], [9.191, 1.154, 10.734], [3.94, 5.146, 5.339], [1.858, 6.798, 5.748], [2.646, 5.088, 9.916], [4.308, 0.776, 6.038], [5.562, 8.09, 15.861], [9.204, 10.298, 11.657], [6.03, 9.64, 9.011], [7.02, 7.79, 5.955], [8.49, 3.754, 13.896], [3.896, 0.937, 11.939], [7.302, 1.797, 8.424], [10.318, 8.643, 9.815], [4.41, 7.724, 5.593], [0.564, 7.515, 6.425], [3.857, 9.98, 11.164], [9.622, 7.086, 5.797], [4.414, 2.258, 5.289], [5.008, 7.141, 11.613], [9.333, 2.191, 11.999], [1.221, 1.483, 8.91], [6.127, 2.892, 8.464], [3.434, 6.524, 6.075], [6.524, 7.067, 12.139], [3.928, 3.719, 7.412], [5.436, 10.142, 5.68], [4.317, 1.161, 7.629], [8.194, 6.815, 6.548], [3.628, 3.622, 5.823], [8.135, 2.38, 7.14], [0.594, 8.116, 12.168], [0.884, 2.815, 6.407], [3.536, 6.479, 7.685], [10.228, 1.236, 9.5], [1.424, 10.497, 6.486], [8.848, 4.271, 8.652], [2.868, 0.084, 5.75], [5.616, 8.594, 6.244], [8.322, 4.385, 11.238], [0.703, 9.109, 6.167], [4.496, 8.638, 17.005], [4.711, 8.818, 11.96], [4.673, 10.175, 9.791], [10.112, 3.799, 6.318], [4.215, 2.718, 9.922], [3.288, 6.458, 9.308], [1.507, 2.741, 7.923], [4.703, 6.863, 10.029], [4.855, 4.474, 14.671], [3.265, 2.174, 11.076], [2.209, 7.526, 9.874], [3.732, 3.714, 18.592], [1.446, 4.57, 18.694], [10.427, 1.219, 21.735], [8.679, 10.603, 21.448], [8.81, 8.665, 13.727], [6.927, 10.281, 23.26], [8.678, 7.88, 21.256], [8.674, 2.63, 21.249], [10.525, 5.419, 17.472], [10.625, 3.728, 16.5], [6.637, 3.802, 18.885], [5.176, 9.134, 22.838], [1.813, 1.43, 17.549], [10.372, 9.296, 19.278], [1.675, 9.136, 22.841], [1.675, 5.357, 21.451], [6.996, 1.388, 19.635], [5.176, 10.604, 21.446], [8.676, 3.881, 22.835], [5.286, 1.064, 17.612], [8.677, 5.355, 21.449], [10.207, 6.376, 15.499], [8.634, 8.18, 19.067], [3.427, 2.588, 23.205], [3.431, 7.84, 23.213], [8.774, 9.364, 17.156], [6.926, 6.468, 21.74], [3.272, 6.583, 19.694], [10.328, 9.858, 13.486], [3.425, 1.396, 19.644], [5.174, 5.356, 21.45], [6.923, 7.84, 23.208], [6.925, 2.589, 23.203], [6.629, 6.931, 16.221], [2.378, 6.146, 14.671], [5.172, 7.881, 21.253], [1.148, 8.701, 14.52], [5.174, 2.63, 21.249], [10.422, 2.587, 23.208], [1.676, 10.605, 21.448], [3.426, 1.219, 21.734], [1.673, 7.883, 21.259], [1.684, 9.238, 17.382], [8.541, 2.693, 19.161], [8.678, 9.133, 22.839], [0.755, 6.696, 13.733], [3.425, 10.282, 23.261], [1.672, 2.632, 21.251], [5.175, 3.881, 22.835], [10.428, 10.28, 23.264], [10.423, 7.838, 23.217], [1.591, 8.033, 19.155], [10.426, 6.471, 21.743], [1.823, 2.681, 19.082], [1.674, 3.883, 22.837], [6.928, 1.218, 21.733], [3.425, 6.471, 21.742], [7.05, 0.204, 17.016], [10.481, 6.748, 19.512], [4.524, 7.5, 14.781], [6.72, 9.134, 18.562], [7.066, 5.422, 17.753], [5.122, 7.821, 19.077], [5.222, 2.446, 19.13], [6.925, 5.029, 23.263], [8.996, 4.502, 18.532], [10.099, 0.659, 14.95], [2.607, 3.384, 11.905], [6.981, 6.766, 19.571], [10.425, 5.028, 23.265], [6.453, 3.356, 14.632], [3.424, 5.029, 23.265], [4.957, 6.057, 17.977], [1.987, 6.603, 17.48], [10.424, 1.768, 19.488], [3.414, 10.538, 17.914], [6.536, 9.333, 15.47], [4.029, 5.865, 14.099], [7.402, 4.214, 16.206], [6.628, 2.826, 12.64], [8.65, 1.512, 17.467], [6.982, 1.596, 15.46], [9.23, 2.576, 15.577], [1.06, 5.411, 12.275], [7.287, 8.973, 12.102], [2.58, 7.931, 15.918], [8.768, 6.78, 17.611], [8.53, 7.81, 15.704], [10.524, 10.689, 17.614], [3.194, 5.404, 18.372], [3.466, 9.05, 19.377], [3.992, 6.216, 12.417]]}, "run_times": ["melt and quench of 2 cells with the learned potential PET-MAD, 64 runs (164 atoms): 2,341 to 5,345 s each on 4 vCPUs (AMD EPYC, Intel Xeon).", "r²SCAN relaxation, 128 runs (164 atoms): 129 to 1,800 s each on 16 vCPUs (AMD EPYC, Intel Xeon).", "HSE06 single point, 4 runs (164 atoms): 453 to 1,175 s each on 16 vCPUs (AMD EPYC, Intel Xeon)."]}